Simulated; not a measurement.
{"formula": "Ca", "space_group": "Fm-3m", "property": "relaxed structure and ground state", "method": {"name": "r²SCAN+D4", "program": "dft", "in_general": "The crystal is relaxed with density functional theory in a plane-wave PAW code, using r²SCAN+D4, with spin. That is r²SCAN, a meta-GGA functional, with the D4 correction for dispersion forces. DFT starts from a learned potential's guess (PET-MAD or PET-OMat) where that lies near the starting structure, and from the starting structure too where the guess goes far. A few collinear magnetic orders are tried wherever a moment survives, and the relaxation keeps the starting symmetry unless such an order lowers it. All this is at 0 K, for perfectly ordered crystals, without zero-point energy, spin–orbit coupling or a Hubbard U. D4 adds an attraction between pairs of atoms, whose strength goes by their elements, their numbers of neighbours and their estimated charges, and a term for triples. For many elements the pairs' strength can change abruptly with the number of neighbours, which put steps of up to 40 meV per atom in the energies of their measured crystals as we scaled the cells. Such steps turned up with Be, Na, Mg, K, Ca, Cr, Mn, Fe, Co, Ni, Rb, Sr, Tc, Ru, Pd, In, Sn, Cs, Ba, Eu, Re, Os, Tl and Pb, though seldom with some of them. Smaller ones, of up to about 7 meV per atom, also turned up with some of the other elements, most often Mo and W."}, "notes": ["The dispersion term of r²SCAN+D4 can change abruptly with an atom's number of neighbours. As we scaled measured crystals' cells, this put steps of up to 25 meV per atom in the energies of some with Ca. We didn't check this crystal or its elements' references for such a step. One could make its cell and energy wrong."], "structure": {"cell": {"a": 5.547}, "sites": [["Ca", "4a", 0, 0, 0]], "relaxed_in": "r²SCAN+D4", "starting_structure": "a measured one from the Crystallography Open Database", "before_relaxation": {"space_group": "Fm-3m", "cell": {"a": 5.588}, "sites": [["Ca", "4a", 0, 0, 0]]}}, "values": {"volume_Å3_per_atom": 42.67, "density_g_per_cm3": 1.56, "formation_energy_eV_per_atom": 0.0, "band_gap_eV": 0.0, "magnetic_order": "none"}, "measured": ["Measured at 299 K: a = 5.588 Å (Bernstein and Smith, Acta Crystallographica, 1959; COD 9011033). The relaxed volume is 2.2% smaller."], "notes_on_the_results": {"notes": ["Relaxed Ca: space group Fm-3m, 1 atom in the primitive cell, 42.67 Å³ per atom, 1.56 g/cm³", "Neighbours: Ca has 12 Ca at 3.92 Å [cuboctahedron].", "Formation energy: 0.000 eV per atom, from fcc Ca (space group Fm-3m).", "Magnetism: no moments survive from a start with parallel spins. The first, coarse run had moments, which died in the relaxation.", "Band gap (r²SCAN+D4): none, so it is a metal. The density of states at the Fermi level, averaged over about 0.1 eV, is 1.25 per eV per atom."]}, "run_times": {"this_calculation": ["r²SCAN+D4 single point (1 atom, 6×6×6 k-mesh, spin-polarised): 1 s on 4 vCPUs (AMD EPYC).", "r²SCAN+D4 relaxation, 3 runs (1 atom, 4 steps): from 4 s (17×17×17 k-mesh) to 10 s (13×13×13 k-mesh, spin-polarised) on 4 vCPUs (AMD EPYC), summing to 23 s.", "r²SCAN+D4 single point with band energies (1 atom, 1,024 k-points, bands at 177 k-points): 1 s on 4 vCPUs (AMD EPYC).", "Together these used 1.7 vCPU-minutes."]}}